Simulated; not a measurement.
{"formula": "Sr2YGaCr2O7", "space_group": "Ima2", "property": "spontaneous polarisation and its reversal", "method": {"name": "r²SCAN+U (U = 1 eV on Cr), by the Berry phase along a path from a relaxed non-polar structure, at 0 K", "program": "The DFT code, with our own scripts for that structure, the path, the branch and the barrier", "known_error": "In our tests on 22 ferroelectric phases, the polarisation at 0 K was typically 28% from the one measured at finite temperature and usually too high, by half or more in all five with barriers under 5 meV per atom. At worst it was 6.6 times the measured one in SrBi₂Ta₂O₉ and 3.5 times in Sn₂P₂S₆, or 1.9 and 2.3 times other published values, which we took up only after seeing those misses. No measurement tests the barrier or the field."}, "notes": ["The polarisation is the change from the reference, a non-polar structure halfway to the reversed crystal, on the one branch that the Berry phase follows over 7 points of a path from there to the crystal, which are interpolated and not relaxed. It is the charge that this route carries, and one that moves other atoms, or turns whole molecules, can give another size or the opposite sign.", "The reference was relaxed with its symmetry held, and is given with its own axes, origin and order of sites.", "The shifts of the crystal's sites run from the reference to the crystal, and are measured from the mean of the O atoms.", "The reference is the top of the path. Another route could be easier.", "The ideal field comes from the path's steepest slope of the energy against the polarisation, with the whole crystal turning over at once. Real crystals switch at far lower fields, by moving the walls between domains, if they don't break down first.", "References were sought only in the crystal's primitive cell. An antipolar order that needs a larger cell wasn't tried, and could lie far lower, even below the crystal.", "The remaining notes are on the crystal's structure and ground state.", "In our tests on oxides, the gap in r²SCAN with a U missed measured ones by 0.5 eV on average, and was about as often too wide as too narrow.", "r²SCAN+U can choose the wrong magnetic order, or give one to a crystal that really has none."], "structure": {"cell": {"a": 22.565, "b": 5.592, "c": 5.477}, "sites": [["Sr", "8c", 0.1524, 0.0198, 0], ["Y", "4a", 0, 0, 0.0059], ["Ga", "4b", 0.25, 0.5703, 0.9692], ["Cr", "8c", 0.0686, 0.5009, 0.0086], ["O", "4b", 0.25, 0.6297, 0.6281], ["O", "8c", 0.0646, 0.2265, 0.2348], ["O", "8c", 0.0675, 0.7252, 0.2843], ["O", "8c", 0.1757, 0.0473, 0.5298]], "relaxed_in": "r²SCAN+U (U = 1 eV on Cr)", "starting_structure": "a calculated one from the Materials Project"}, "values": {"spontaneous_polarisation_μC_per_cm2": 25.3, "switching_barrier_upper_bound_meV_per_atom": 47.9, "polar_well_depth_upper_bound_meV_per_atom": 47.9, "ideal_switching_field_upper_bound_MV_per_cm": 35.6, "its_components_along_the_axes_μC_per_cm2": {"c": -25.3}, "quanta_between_branches_μC_per_cm2": {"c": 25.4}, "shifts_along_the_polarisation_Å": {"Sr": 0.18, "Y": 0.14, "Ga": 0.35, "Cr": 0.13, "O1": -0.53, "O2": 0.26, "O3": -0.01, "O4": 0.01}, "reference_band_gap_eV": 1.89, "reference_energy_above_the_crystal_meV_per_atom": 47.9, "reference_structure": {"space_group": "Imma", "cell": {"a": 5.437, "b": 22.688, "c": 5.595}, "sites": [["Sr", "8h", 0, 0.1507, 0.0195], ["Y", "4a", 0, 0, 0], ["Ga", "4e", 0, 0.25, 0.5709], ["Cr", "8h", 0, 0.0669, 0.5011], ["O", "4e", 0, 0.25, 0.8963], ["O", "8g", 0.25, 0.0635, 0.25], ["O", "8g", 0.25, 0.5659, 0.25], ["O", "8h", 0, 0.1751, 0.4596]]}}, "ground_state": {"method": "r²SCAN+U", "program": "dft", "energy_above_hull_meV_per_atom": 58, "magnetic_order": "antiferromagnetic"}, "notes_on_the_results": {"notes": ["The path has a gap at every point that was calculated.", "Another reference, in space group P4/mmm, lies 140 meV per atom above the crystal. Its unrelaxed path's barrier is 140 meV per atom. It gives the same polarisation."]}, "run_times": {"this_property": ["r²SCAN+U relaxation, 3 runs (26 atoms, spin-polarised): from 30 s (25 k-points, 8 steps) to 69 s (147 k-points, 3 steps) on 16 vCPUs (Intel Xeon), summing to 2.3 min.", "r²SCAN+U single point (26 atoms, 147 k-points, spin-polarised): 54 s on 16 vCPUs (Intel Xeon).", "r²SCAN+U single point with band energies, 6 runs (26 atoms, 147 k-points, spin-polarised): from 14 s (bands at 10 k-points) to 2.3 min (bands at 54 k-points) on 16 vCPUs, summing to 5.2 min.", "r²SCAN+U single point with Berry-phase polarisation, 13 runs (26 atoms, 5×5×5 k-mesh, spin-polarised): 19 to 84 s each on 16 vCPUs (Intel Xeon), summing to 14 min.", "Together these used 6.1 vCPU-hours."]}}